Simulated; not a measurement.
{"formula": "CsTl5Br6", "space_group": "C2/m", "property": "band gap", "method": {"name": "HSE06, without phonons or spin–orbit coupling, but for the values that name the coupling", "program": "dft", "known_error": "In our tests on ten halides of Tl or Pb, HSE06 without spin–orbit coupling missed the measured gap by 0.3 eV on average, either way."}, "notes": ["The change that spin–orbit coupling makes to the gap is from HSE06 made self-consistent with it.", "In our tests on five halides of Tl or Pb, HSE06's gap with the coupling was 0.4 to 1.0 eV narrower than the measured one.", "Coordinates of k are in the reciprocal axes of the conventional cell."], "values": {"band_gap_eV": 3.31, "gap_type": "indirect", "valence_top_at": "Γ", "conduction_bottom_at": "zone-boundary point k = (0, 1, 0)", "least_direct_gap_eV": 3.34, "least_direct_gap_at": "zone-boundary point k = (0, 1, 0)", "band_gap_with_spin_orbit_eV": 3.04, "least_direct_gap_with_spin_orbit_eV": 3.07}, "structure": {"cell": {"a": 8.245, "b": 14.091, "c": 8.209, "beta": 109.13}, "sites": [["Cs", "2a", 0, 0, 0], ["Tl", "2d", 0, 0.5, 0.5], ["Tl", "4g", 0, 0.3306, 0], ["Tl", "4h", 0, 0.1604, 0.5], ["Br", "4i", 0.2725, 0, 0.7551], ["Br", "8j", 0.2358, 0.3249, 0.7364]], "relaxed_in": "r²SCAN+rVV10", "starting_structure": "a calculated one from the Alexandria database"}, "ground_state": {"method": "r²SCAN+rVV10", "program": "dft", "energy_above_hull_meV_per_atom": 41, "band_gap_eV": 2.85, "band_gap_with_spin_orbit_eV": 2.58, "magnetic_order": "none"}, "run_times": {"this_property": ["HSE06 single point with band energies (12 atoms, 3×3×3 k-mesh, bands at 5 k-points): 21 s on 16 vCPUs (Intel Xeon).", "HSE06 single point (12 atoms, 8 k-points): 7 s on 16 vCPUs (AMD EPYC).", "HSE06+SOC single point (12 atoms, 8 k-points): 34 s on 16 vCPUs (AMD EPYC).", "Together these used 17 vCPU-minutes."]}}